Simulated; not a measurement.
{"formula": "SrWO4", "space_group": "I4_1/a", "property": "point defect", "of": {"defect": "Nb on W's site"}, "method": {"name": "DD-RSH-CAM supercell at one k-point, with the atoms held where r²SCAN left them after a search in PBEsol, and corrected for its size", "program": "VASP 6.6.1, with our DFT code for the band gap and the permittivities, and pydefect 0.10.1 for the correction", "known_error": "Four deep acceptors' levels were 0.4 to 1.2 eV deeper than measured."}, "notes": ["Charges from +3 to −1 were calculated, in a supercell of 60 atoms whose images lie 10.5 Å apart. There, at one k-point, VASP relaxed 16 defect structures with PBEsol, and then, with r²SCAN, the best at each charge that the defect held. A relaxation stops, often at its first step in the second functional, once it is predicted to gain under 4 meV more in the first or 8 meV in the second, and that gain is counted. One that runs out of steps may have up to 50 meV left. The size correction (after Kumagai and Oba) uses a static permittivity of 7.6 to 9.2 by axis.", "Where Nb has a partly filled d or f shell, its levels are less sure, since its structures and spins are r²SCAN's, and a hybrid too can misplace such a shell.", "This Nb has no valence electron left to give once the defect's charge is −1, so at +1 the further holes are on the host's atoms, some of which may have formed a new bond. Only the nearest neighbours are listed, so longer bonds may be left out.", "The remaining notes are on the crystal's structure and ground state.", "In a wide-gap oxide of Ti, V, Nb, Ta, Mo or W, the gap in r²SCAN is typically 0 to 15% below the measured edge of absorption, by our tests."], "caution": "Some of these results are doubtful; see the notes after them.", "structure": {"origin_choice": 2, "cell": {"a": 5.431, "c": 11.936}, "sites": [["Sr", "4a", 0, 0.25, 0.125], ["W", "4b", 0, 0.25, 0.625], ["O", "16f", 0.1411, 0.015, 0.7076]], "relaxed_in": "r²SCAN", "starting_structure": "a calculated one from the Materials Project"}, "values": {"host_band_gap_eV": 7.92, "stable_charges": [1, 0, -1], "further_charges_may_be_stable": true, "transition_levels": [{"charges": "+1/0", "above_valence_band_eV": 2.62, "below_conduction_band_eV": 5.3}, {"charges": "0/-1", "above_valence_band_eV": 2.85, "below_conduction_band_eV": 5.07}]}, "ground_state": {"method": "r²SCAN", "program": "our DFT code", "energy_above_hull_meV_per_atom": 0, "magnetic_order": "none"}, "notes_on_the_results": {"notes": ["VASP then ran DD-RSH-CAM on five of the defect's structures and on the perfect cell, with the atoms held. Those are the states that were stable in r²SCAN or might become so, and the hybrid hasn't tested any other charge. The valence-band top is the perfect cell's highest level, moved by r²SCAN's step from its k-point to the true top, and the gap of 7.9 eV is DD-RSH-CAM's by our DFT code. These values leave out spin–orbit coupling, which narrows the ground state's gap by 0.05 eV. DD-RSH-CAM's share of exact exchange falls from 100% at short range to 30% at long range, which is the inverse of the crystal's electronic permittivity, and is half way between at 0.3 Å. Where a band edge is made of d levels whose shell isn't full, DD-RSH-CAM's gap can be far too wide: by 1 to 3 eV in the monoxides from MnO to NiO (Liu et al., 2020, J. Phys.: Condens. Matter 32, 015502). In our tests it is 0.7 eV too wide in TiO₂, whose shell is empty, and in LiCoO₂, whose cobalt has no moment, it is 6.5 eV where HSE06 gives 4.2.", "A charge of +2 isn't counted, since in r²SCAN the last carrier at +2 lies on the host, and is repelled by the defect.", "As the Fermi level rises through the gap, the defect's charge seems to go from +2 to +1, then 0, then −1. (+2/+1) isn't settled, and came out 1.62 eV above the valence-band top and 6.30 eV below the conduction-band bottom. (+1/0) lies 2.62 eV above the valence-band top and 5.30 eV below the conduction-band bottom. (0/−1) lies 2.85 eV above the valence-band top and 5.07 eV below the conduction-band bottom.", "Counting from the valence-band top, the study from r²SCAN's energies, in HSE06's gap of 6.0 eV, has (+2/+1) at 0.55 eV; (+1/0) unsettled at 0.94 eV; (0/−1) at 1.78 eV. That puts (+2/+1) 5.50 eV and (0/−1) 4.27 eV below HSE06's conduction-band bottom. Not all of that study's levels are settled.", "At a charge of −1, it has 4 O at 1.88 Å, where W had 4 O at 1.79 Å. At a charge of 0, with one unpaired electron and 72% of the atoms' spin on one O, it has 4 O at 1.84 to 2.00 Å, where W had 4 O at 1.79 Å. At a charge of +1, it has 4 O at 1.82 to 2.02 Å, where W had 4 O at 1.79 Å, and lies 0.6 Å off the site, and one O atom has moved 1.0 Å off its site. At a charge of +2, with one unpaired electron and 87% of the atoms' spin on two O, it has 5 O at 1.80 to 2.19 Å, where W had 4 O at 1.79 Å, and lies 0.6 Å off the site, and one O atom has moved 1.3 Å off its site.", "At a charge of +2, DD-RSH-CAM leaves a force of 2.5 eV/Å, net of any in the perfect cell, on an atom, so that state might gain up to some tenths of an eV by relaxing. The study in r²SCAN traps a hole 1.78 eV from the valence-band top, at a charge of 0. Methods can differ by half an eV or more on such a carrier, even on one structure.", "The charge 0 is stable by only 0.11 eV, which is within this method's error, so it may not be stable at all."]}, "run_times": {"this_property": ["Our DFT code, r²SCAN DFPT permittivity and Born charges with their ground state (12 atoms, 75 k-points): 42 s on 16 vCPUs (Intel Xeon).", "Our DFT code, RPA@r²SCAN dielectric matrix at one q-point with its ground state (12 atoms, 4 k-points, 734 empty bands, 150 eV screening cutoff): 16 s on 16 vCPUs (AMD EPYC).", "Our DFT code, DD-RSH-CAM single point (12 atoms, 32 k-points): 24 s on 16 vCPUs (Intel Xeon).", "Our DFT code, DD-RSH-CAM's screened stand-in single point with band energies (12 atoms, 32 k-points, bands at 1 k-point): 44 s on 16 vCPUs (Intel Xeon).", "Our DFT code, r²SCAN single point (12 atoms, 75 k-points): 4 s on 4 vCPUs (AMD EPYC).", "Our DFT code, HSE06 single point with band energies (12 atoms, 32 k-points, bands at 1 k-point): 25 s on 16 vCPUs (AMD EPYC).", "Our DFT code, r²SCAN single point with band energies (12 atoms, 128 k-points, bands at 4 k-points): 10 s on 4 vCPUs (Intel Xeon).", "Our DFT code, r²SCAN DFPT Γ-point phonons, permittivity and Born charges with their ground state (12 atoms, 75 k-points): 3.2 min on 16 vCPUs (AMD EPYC).", "pydefect, finite-size charge corrections, 26 runs: 1 to 3 s each on 4 vCPUs (AMD EPYC), summing to 58 s.", "Its runs, timed or not, include those on the perfect crystal, and the semilocal search for the defect's structures."]}}